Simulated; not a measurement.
{"material": "amorphous Hf₃₁Ti₂₇Zr₂₇Y₁₅ oxide", "nominal_atomic_percent": {"Hf": 10.6, "O": 65.81, "Ti": 9.23, "Y": 5.13, "Zr": 9.23}, "how_its_cells_were_made": "The learned potential PET-MAD-S 1.6 cooled 6 melts of about 100 atoms (starting temperature 4400 to 4500 K) at 97 to 99 K/ps, with its pressure corrected to DFT's, to 45% of their starting temperature, and then to 300 K in a few ps. VASP, in r²SCAN+rVV10 without spin, then relaxed each glass's atoms and volume at 0 K. Springs kept the hot anions from pairing. So fast a quench leaves more disorder than a real glass has, and the composition may really crystallise or unmix.", "cell": "Number 5 of 6. One cell's values scatter about the glass's.", "atoms_in_the_cell": {"Hf": 10, "O": 65, "Ti": 9, "Y": 6, "Zr": 9}, "structure": {"method": "A learned potential's quench, last relaxed in r²SCAN+rVV10 by our DFT code.", "cubic_cell_side_angstrom": 10.8, "positions_angstrom": {"Hf": [[5.61, 10.17, 8.16], [7.57, 9.15, 1.99], [1.47, 8.15, 9.52], [2.78, 0.65, 9.28], [0.11, 0.71, 7.31], [6.94, 7.13, 10.03], [1.87, 3.84, 8.52], [7.63, 5.71, 7.42], [0.8, 10.21, 1.09], [8.98, 8.63, 7.09]], "O": [[2.27, 2.56, 4.3], [0.3, 6.14, 2.72], [6.82, 4.99, 5.72], [3.27, 2.74, 9.73], [4.12, 6.36, 6.25], [1.14, 6.7, 0.23], [8.26, 2.24, 0.08], [3.28, 5.19, 8.74], [5.54, 6.77, 3.67], [10.73, 3.7, 4.74], [2.99, 5.26, 3.78], [1.57, 10.07, 8.3], [8.76, 9.0, 5.16], [9.95, 0.49, 0.8], [4.77, 3.19, 5.34], [2.07, 7.29, 7.71], [3.46, 7.58, 1.83], [10.46, 7.64, 8.47], [0.95, 6.09, 5.38], [6.61, 1.73, 2.18], [10.02, 1.82, 8.78], [8.63, 10.71, 3.0], [4.55, 0.95, 4.3], [8.63, 3.9, 7.31], [6.3, 9.42, 3.54], [10.71, 8.96, 10.6], [8.17, 5.56, 9.38], [9.31, 5.13, 1.1], [4.31, 10.0, 1.87], [7.45, 10.66, 0.64], [4.12, 0.65, 7.45], [2.46, 3.9, 6.44], [7.25, 2.18, 4.77], [0.14, 8.73, 2.37], [3.52, 8.99, 4.33], [3.55, 7.53, 9.9], [6.93, 0.68, 9.14], [4.28, 8.71, 7.48], [1.56, 1.1, 0.01], [0.26, 4.93, 8.0], [9.72, 1.45, 5.8], [5.91, 8.15, 1.27], [1.77, 1.89, 7.81], [7.53, 7.67, 8.06], [1.09, 3.79, 2.22], [8.7, 4.88, 3.76], [4.55, 0.06, 10.1], [1.58, 0.43, 5.73], [5.67, 5.97, 8.57], [5.76, 4.15, 3.15], [8.37, 8.02, 0.26], [9.57, 10.24, 8.15], [0.83, 3.72, 10.26], [9.54, 2.55, 2.74], [1.7, 0.38, 2.69], [0.27, 8.54, 6.12], [6.1, 5.68, 0.41], [3.34, 4.66, 0.83], [5.76, 8.77, 9.68], [2.45, 9.56, 10.76], [3.95, 1.88, 1.64], [9.24, 6.56, 6.39], [8.57, 7.49, 2.68], [7.08, 9.99, 6.9], [5.87, 3.08, 10.05]], "Ti": [[0.33, 6.54, 7.14], [4.71, 8.39, 3.17], [4.04, 6.9, 7.95], [10.11, 4.45, 2.58], [8.51, 1.36, 1.82], [5.74, 2.47, 3.79], [4.33, 8.81, 0.2], [3.55, 0.53, 2.79], [1.68, 4.44, 4.86]], "Y": [[9.46, 3.85, 9.65], [7.45, 10.67, 4.92], [2.4, 9.13, 6.24], [7.09, 5.76, 2.39], [0.38, 1.54, 4.07], [10.17, 7.54, 4.32]], "Zr": [[4.75, 4.64, 10.09], [10.15, 7.33, 1.07], [4.93, 5.22, 4.88], [5.98, 1.38, 0.16], [8.84, 0.47, 9.79], [2.3, 6.0, 1.9], [8.7, 3.5, 5.39], [3.22, 1.94, 5.98], [2.17, 2.88, 0.78]]}}, "density": {"method": "The volume that VASP's r²SCAN+rVV10 gave after the learned potential's quench.", "known_error": "It was 4% from the measured density (root mean square) in 45 oxide glasses and dense films.", "g_per_cm3": 6.08}, "thermal_conductivity": {"method": "Calculated by the harmonic theory of Allen and Feldman, in r²SCAN+rVV10 without spin, by our plane-wave PAW DFT code. That relaxed the cell's atoms again at its volume, to 0.003 eV/Å, and found its force constants by perturbation theory, at 500 eV and Γ. They were interpolated to 4×4×4 wavevectors, with the long-ranged forces of the Born charges. A mode's diffusivity sums its couplings to the others by the heat flux, and we gave that sum's delta function a Gaussian's standard deviation of 1.1 meV, which is four spacings of the lower half of the modes. The modes have Bose–Einstein statistics, and the structure is frozen at every temperature. Anharmonicity, the long free paths of sound waves, any electrons' heat and a film's interfaces are left out.", "known_error": "It usually reads low, and it failed its check on films. For about 55 bulk oxide glasses at room temperature, it gave a median 0.8 of the measured value, and 0.65 to 1.1 for eight in ten. About a quarter of those were measured as diffusivities, which we multiplied by our own heat capacities. For 19 oxide and nitride films the median was 0.8 too, but that range was 0.5 to 1.6, and it predicted the changes between one laboratory's films no better than assuming none. In–Zn and In–Ga–Zn oxides read 0.45 to 0.75, and no oxide of Hf or Zr could be checked. Other temperatures are nearly unchecked, and the cold values can be much lower still, as Si₃N₄'s was at 100 K.", "at_300_k_w_per_m_k": 0.9, "along_x_y_and_z_at_300_k_w_per_m_k": [0.913, 0.926, 0.862], "by_temperature_w_per_m_k": {"100 K": 0.433, "150 K": 0.609, "200 K": 0.74, "250 K": 0.833, "300 K": 0.9, "400 K": 0.983, "500 K": 1.03, "600 K": 1.06}}, "dielectric_response": {"method": "Perturbation theory in r²SCAN+rVV10 by our DFT code, on a shifted 2×2×2 mesh, with the ions' part from the harmonic modes at Γ. One soft mode can dominate that part in a cell.", "known_error": "These weren't themselves checked against measurements. In 356 oxide cells both constants were a median 2% above those of a method in VASP, whose static constant erred by about 25% against measured oxides. That one was 1.6 to 1.8 times too high for five of nine films with much La or Zr, and only 0.4 to 0.6 of the four highest measured constants, those of Nb₂O₅, SrTa₂O₆, LaLuO₃ and a bismuth borate.", "electronic_dielectric_constant": 4.51, "static_dielectric_constant": 22.3, "mean_born_charges_e": {"Hf": 4.96, "O": -2.53, "Ti": 4.92, "Y": 4.07, "Zr": 5.16}}, "run_times": ["r²SCAN+rVV10 relaxation, perturbation theory with a field and Allen–Feldman sums in our DFT code (99 atoms): 685 s on 16 vCPUs (AMD EPYC)."]}